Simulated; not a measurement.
{"formula": "Li8SbS6", "space_group": "R-3", "property": "electric field gradients and quadrupole couplings", "method": {"name": "r²SCAN", "program": "dft", "known_error": "In our tests on 74 crystals, none a known magnet or with a U, 83 quadrupole couplings lay typically 10% from the measured ones, but small ones can be far off, and in four salts with nearly degenerate d orbitals Fe's Mössbauer splittings were mostly 1.6 to 3 times too large."}, "notes": ["The gradients are for atoms at rest. Vzz is the tensor's principal value of largest size. A coupling is the size of eQVzz/h, for the isotope's tabulated quadrupole moment Q (Stone, IAEA, INDC(NDS)-0833, 2021). A site's number counts its element's sites in the structure's order.", "Spin–orbit coupling is left out, which can move the gradients at and beside Sb. In our tests it moved some heavy elements' by next to nothing, and Bi's in Bi₂Se₃ by over half.", "The gradients are those of the magnetic state, whose order, uneven filling of the orbitals or slight distortion can give a site a gradient or an asymmetry that the structure's symmetry forbids. Where it makes a site's atoms differ, the largest is given. An NQR line leaves out the hyperfine field of that order, which would split it.", "The remaining notes are on the crystal's structure and ground state.", "r²SCAN can choose the wrong magnetic order, or give one to a crystal that really has none."], "caution": "Some of these results are doubtful; see the notes after them.", "values": {"sites": {"Li1": {"Vzz_1e21_V_per_m2": 0.038, "asymmetry": 0.0, "isotope": "7Li", "quadrupole_coupling_size_MHz": 0.037, "highest_NQR_line_MHz": 0.018}, "Li2": {"Vzz_1e21_V_per_m2": -0.038, "asymmetry": 0.91, "isotope": "7Li", "quadrupole_coupling_size_MHz": 0.037, "highest_NQR_line_MHz": 0.021}, "Sb": {"Vzz_1e21_V_per_m2": -0.059, "asymmetry": 0.36, "Vzz_axis": "at 51° to its shortest bond (to S)", "isotope": "121Sb", "quadrupole_coupling_size_MHz": 0.778, "highest_NQR_line_MHz": 0.228}, "S": {"Vzz_1e21_V_per_m2": 10.0, "asymmetry": 0.1, "isotope": "33S", "quadrupole_coupling_size_MHz": 16.8, "highest_NQR_line_MHz": 8.44}}}, "structure": {"cell": {"a": 6.824, "c": 18.86}, "sites": [["Li", "6c", 0, 0, 0.3412], ["Li", "18f", 0.007, 0.318, 0.2121], ["Sb", "3a", 0, 0, 0], ["S", "18f", 0.0098, 0.3549, 0.7471]], "relaxed_in": "r²SCAN", "starting_structure": "a calculated one from the Materials Project"}, "ground_state": {"method": "r²SCAN", "program": "dft", "energy_above_hull_meV_per_atom": 67, "magnetic_order": "antiferromagnetic", "kind_of_order_is_decided_in_this_method": false}, "notes_on_the_results": {"notes": ["By Löwdin's projections, Sb's p orbital along the axis of Vzz holds 0.77 electrons, and the two across it 0.77 each on average. These counts move charge from anions to cations, so they compare only between sites with like neighbours, and to about 0.03 electron. In our tests an imbalance of under 0.2 electron followed the gradient poorly.", "Where the asymmetry is near 1, Vzz's sign and axis say little.", "The remaining notes are on the crystal's structure and ground state.", "Learned potentials relaxed some other structures of this formula and put them higher, and DFT didn't calculate them, so one may still be lower.", "The magnetic order is undecided, since the lowest states are too close to rank with confidence.", "In r²SCAN, a gap as narrow as this crystal's is often half the real one, or less."]}, "run_times": {"this_property": ["r²SCAN single point with electric field gradients (30 atoms, 256 k-points, spin-polarised): 2.1 min on 16 vCPUs (Intel Xeon).", "r²SCAN single point (30 atoms, 256 k-points, spin-polarised): 88 s on 16 vCPUs (AMD EPYC).", "Together these used 58 vCPU-minutes."]}}